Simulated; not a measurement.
{"formula": "(HCl)(HI)", "space_group": "Cm", "property": "Bader charges", "method": {"name": "r²SCAN+rVV10, with Bader's analysis of the density", "program": "our DFT code", "known_error": "In our tests on over 100 crystals, our DFT code's and VASP's mean charges of an element differed by 0.01 e in the median, and by about 0.3 e at most, in perchlorates, where our DFT code's match a calculation with all the electrons."}, "notes": ["Sites are numbered by element in the order of the structure's list, and are given only where an element's atoms differ by 0.05 e or more.", "A Bader charge is not an oxidation state: in a salt it's usually smaller, and in an alloy it also counts how the atoms share the space.", "Our own script averages the atoms' charges, and gives any maximum of the density on a bond between two like atoms of a non-metal or metalloid to those atoms.", "The values leave out spin–orbit coupling.", "The remaining notes are on the crystal's structure and ground state.", "In a crystal of molecules, the gap in r²SCAN+rVV10 was typically 35 to 45% narrower than by G₀W₀ in our tests.", "With spin–orbit coupling a gap in r²SCAN+rVV10 is usually too narrow, so it needn't be nearer the real one than the gap without."], "structure": {"cell": {"a": 5.521, "b": 6.43, "c": 5.378, "beta": 89.85}, "sites": [["H", "2a", 0, 0, 0], ["H", "2a", 0.1379, 0, 0.4746], ["I", "2a", 0.3502, 0, 0.6849], ["Cl", "2a", 0.8255, 0, 0.165]], "relaxed_in": "r²SCAN+rVV10", "starting_structure": "a calculated one from the Alexandria database"}, "values": {"mean_charges_e": {"H": 0.16, "I": 0.05, "Cl": -0.37}, "charges_of_unlike_sites_e": {"H1": 0.33, "H2": -0.01}, "mean_basin_volumes_Å3": {"H": 6.1, "I": 47.7, "Cl": 35.4}}, "ground_state": {"method": "r²SCAN+rVV10", "program": "our DFT code", "energy_above_hull_meV_per_atom": 19, "magnetic_order": "none"}, "run_times": {"this_property": ["Our DFT code, r²SCAN+rVV10 single point with Bader charges (4 atoms, 392 k-points): 17 s on 4 vCPUs (Intel Xeon)."]}}